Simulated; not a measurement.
{"formula": "Y2CuAu3Al4", "space_group": "P-4m2", "property": "electric field gradients and quadrupole couplings", "method": {"name": "r²SCAN", "program": "dft", "known_error": "These runs use's own PAW data, which differ from the ground state's."}, "notes": ["The gradients are for atoms at rest. Vzz is the tensor's principal value of largest size. A coupling is the size of eQVzz/h, for the isotope's tabulated quadrupole moment Q (Stone, IAEA, INDC(NDS)-0833, 2021). A site's number counts its element's sites in the structure's order.", "Spin–orbit coupling is left out, which can move the gradients at and beside Au. In our tests it moved some heavy elements' by next to nothing, and Bi's in Bi₂Se₃ by over half.", "At Y, Cu, Al1, Al2 and Al3, a coarser mesh of k-points may change the gradient by up to a quarter, or by 0.04 × 10²¹ V/m² where it is small."], "caution": "Some of these results are doubtful; see the notes after them.", "structure": {"cell": {"a": 4.247, "c": 10.487}, "sites": [["Y", "2g", 0, 0.5, 0.2436], ["Cu", "1a", 0, 0, 0], ["Au", "1b", 0.5, 0.5, 0], ["Au", "2g", 0, 0.5, 0.6375], ["Al", "1c", 0.5, 0.5, 0.5], ["Al", "1d", 0, 0, 0.5], ["Al", "2g", 0, 0.5, 0.8735]], "relaxed_in": "r²SCAN", "starting_structure": "a calculated one from the Alexandria database"}, "values": {"sites": {"Y": {"Vzz_1e21_V_per_m2": 3.51, "asymmetry": 0.08}, "Cu": {"Vzz_1e21_V_per_m2": -1.1, "asymmetry": 0.0, "isotope": "63Cu", "quadrupole_coupling_size_MHz": 5.87, "highest_NQR_line_MHz": 2.94}, "Au1": {"Vzz_1e21_V_per_m2": -8.79, "asymmetry": 0.0, "Vzz_axis": "along c", "isotope": "197Au", "quadrupole_coupling_size_MHz": 116, "highest_NQR_line_MHz": 58.1}, "Au2": {"Vzz_1e21_V_per_m2": 7.04, "asymmetry": 0.07, "Vzz_axis": "along c (towards a neighbouring Al)", "isotope": "197Au", "quadrupole_coupling_size_MHz": 93.1, "highest_NQR_line_MHz": 46.6}, "Al1": {"Vzz_1e21_V_per_m2": -0.36, "asymmetry": 0.0, "isotope": "27Al", "quadrupole_coupling_size_MHz": 1.28, "highest_NQR_line_MHz": 0.385}, "Al2": {"Vzz_1e21_V_per_m2": -0.37, "asymmetry": 0.0, "isotope": "27Al", "quadrupole_coupling_size_MHz": 1.31, "highest_NQR_line_MHz": 0.392}, "Al3": {"Vzz_1e21_V_per_m2": -0.47, "asymmetry": 0.49, "isotope": "27Al", "quadrupole_coupling_size_MHz": 1.66, "highest_NQR_line_MHz": 0.478}}}, "ground_state": {"method": "r²SCAN", "program": "dft", "energy_above_hull_meV_per_atom": 10, "magnetic_order": "none"}, "notes_on_the_results": {"notes": ["At Au1, a coarser mesh of k-points changes the gradient by 7%.", "By Löwdin's projections in the DFT code, Au1's d orbitals hold 9.57 electrons, and dxy + dx²−y² − (dxz + dyz)/2 − dz² is +0.01, with z along the axis of Vzz; Au2's d orbitals hold 9.54 electrons, and dxy + dx²−y² − (dxz + dyz)/2 − dz² is +0.01, with z along the axis of Vzz. These counts move charge from anions to cations, so they compare only between sites with like neighbours, and to about 0.03 electron. A positive imbalance makes Vzz more positive, but uneven p orbitals, which aren't counted, often outweigh it.", "The gradient at Au1 and Au2 is less sure than the known error says. Those of linear gold(I) were 11 to 38% too small, and those of square-planar gold(III) up to 1.9 mm/s off, most of all where the measured one is near zero."]}, "run_times": {"this_property": ["r²SCAN single point with electric field gradients (10 atoms, 2,250 k-points): 3.6 min on 4 vCPUs (Intel Xeon).", "r²SCAN single point with electric field gradients on a coarser k-mesh as a check (10 atoms, 968 k-points): 53 s on 4 vCPUs (Intel Xeon).", "r²SCAN single point (10 atoms, 486 k-points): 22 s on 4 vCPUs (AMD EPYC).", "Together these used 20 vCPU-minutes."]}}